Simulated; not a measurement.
{"title": "A matched pair for the selective deposition of HfO₂: HfCl₄, with pyridine as the inhibitor, on Cu(111) and on Ta₂O₅", "precursor": "HfCl₄ [hafnium tetrachloride]", "inhibitor": "pyridine", "co-reactant": "H₂O [water]", "series": ["Selective deposition: HfCl₄ [hafnium tetrachloride], after each inhibitor, on two surfaces. The first is bare Cu(111), and the second is amorphous Ta₂O₅ with 4.7 OH per nm²", "Selective deposition: HfCl₄ [hafnium tetrachloride], after pyridine, on two surfaces. The first is bare Cu(111), and the second is each member in turn"], "method": "Plane-wave PAW DFT, on periodic slabs. Learned potentials quenched any glass and proposed the poses and paths, and r²SCAN+rVV10 refined the lowest, so it gives the structures, bond lengths and charges. The other functionals' energies are single points on those structures, with hybrids only where the slab has a gap. A lower pose or path may exist, and only a few sorts of first reaction were searched. On a layer those were up to three sorts at what is left of the surface, and one attack on the inhibitor.", "known_errors": "Such calculations failed our test of whether they predict a measured selectivity. A kinetic rule, which we fixed beforehand, turned their energies into a call of growth on one surface, on the other, or with no selectivity. It was right for 22 of 50 published cases (44%), where always saying “no selectivity” is right for 25. Of the 25 selective cases it got 6 and had 3 backwards, and it called 9 of the other 25 selective. Where all the functionals agreed it was right for 19 of 38. On 24 further cases it got 11, as does that same guess. This tests the slabs, the energies and that rule together, and says nothing of any one energy's accuracy. The simpler comparisons of rates that are given here weren't tested themselves, and neither they nor the methods' agreement should be read as a forecast of whether or where a film grows. Each surface is one small, ideal patch, which is taken to stay as it is. A rate is that of the most reactive site that was found, however scarce, so a face with few such sites can seem as reactive as one with many. Steps, grain boundaries, dirt, later reactions, the precursor's decomposition in the gas and the growth of nuclei are left out, so a ratio of first steps' rates isn't a film's selectivity. This method's transition states missed our check against measurements: r²SCAN+rVV10 put 18 of 19, mostly of small molecules on silicon and metals, lower against the gas than experiments do, and was off by 0.38 eV on average (76% of their mean size, or 3.7 decades in a rate at 250 °C), and rev-vdW-DF2 by 0.30 eV (59%). A second check judged r²SCAN+rVV10's mean errors by pass marks that we fixed beforehand. Its measurements are mostly of small molecules, and its desorptions mostly of weakly bound ones, near 200 K. The 55 free-energy barriers to desorption from metals were 22% off, mostly too high, which passes, but is no better than guessing one value for all (rev-vdW-DF2 was 30% off, mostly too low, and misses). Without Au and Ag r²SCAN+rVV10's error is 32%, which would miss. The 31 on bare oxides and graphite were 18% off, which passes (rev-vdW-DF2 was 29% off, and misses). The 20 prefactors of desorption were 1.5 decades off, mostly too high, which only just passes, but is no better than guessing one value for all. The 16 free-energy barriers to a first reaction on metals were 26% off, mostly too low, which misses (rev-vdW-DF2 was 26% off, mostly too low, and misses). The 14 free-energy barriers to a layer's decomposition on metals were 51% off, mostly too high, which misses, and is no better than guessing one value for all (rev-vdW-DF2 was 50% off, and misses). The worst was four times too high, in a perfect layer that left its fragments no free site, and 3 more layers gave no value. The 10 chances that a precursor reacts at a collision were 4.2 decades off, too high in 8, which misses, and is no better than guessing one value for all (rev-vdW-DF2 was 4.0 decades off, too high in 8, and misses). About half of those references are our estimates from the dose that saturates a face, whereas the calculation is for its best site. The 12 chances that H₂ or CH₄ reacts at a collision with a metal were 1.6 decades off, too high in 12, which passes (rev-vdW-DF2 was 1.0 decades off, too high in 10, and passes). The 43 full layers' densities were 27% off, which misses. On metals the outcome was right for 42 of 43 molecules that react on heating, and 18 of 27 that leave whole, which misses. Another 5 of its slowest cases hadn't ended. No rate was checked for a precursor of Mo, Ru or Hf, on a native oxide, or for any precursor on a layer. The Ta₂O₅ slab isn't in its lowest form. The values here count from the slab as it was prepared, unless they say otherwise.", "definitions": "Energies are electronic ones, in eV, with no zero-point term. A binding energy, a top and a reaction energy count from the surface and the molecule apart, and are negative where they lie lower. A reaction's top is its highest saddle, or what stands in for one, and its products may lie higher still. Its barrier is that top above the whole molecule's bound state, as it's given. No barrier was searched between that state and the gas or a path's start, so the desorption barrier is taken as the binding's size. A reaction's values are those of the site where its path was followed, and its product may lie lower at another. A table of the fastest reaction's rates takes each method's own fastest at each temperature. But on a layer each reaction's way in from the gas was followed too, and gives the top where it's the harder step. A layer's loss counts from the intact layer, with any co-reactant apart. It's that of one of the better-held molecules, so a weaker one may go sooner, and the last ones later. A method that has no value for it is given r²SCAN+rVV10's in the fates. Those and the uptakes are a freshly dosed layer's, before any co-reactant. A star marks what is bound to the surface, and ·H a molecule or ligand that has taken up a hydrogen.", "rates": {"about": "Rates are by transition-state theory, from each named method's energies on r²SCAN+rVV10's structures, with a value for each temperature. The spread is the range of the methods' logarithms. rev-vdW-DF2 and optB88-vdW are close kin, so their agreement shows little. Gases are ideal, with their translation, rigid rotation, symmetry number and spin. Calculated vibrations are r²SCAN+rVV10's harmonic ones, of the whole molecule and of the surface's light atoms that it engages. A small imaginary one counts as real, and any under 50 cm⁻¹ is raised to that. Vibrations from the clean face are r²SCAN+rVV10's harmonic ones for the same sort of state without the inhibitor, so they leave out any entropy that crowding takes. Estimated vibrations come from a rule of ours, which turns a gas's rigid motions into soft vibrations and is fitted to calculated ones, so their prefactors are only typical ones. On 919 calculated states, most of them outside that fit, it misses the free energy's thermal part by 12% on average (about 13-fold in a rate at 280 °C), and by far more with bulky ligands, so it's shifted to match a like calculated state where there is one. Every site is taken to cover 0.2 nm², to match the calculated one, to ignore its neighbours and to trap each molecule that strikes it while it's empty. Desorption follows from that by detailed balance. “At once” marks a constant over kT/h, about 10¹³ s⁻¹, where this theory fails and no spread is given. A reaction's rate is how fast an unreacted site is converted for good, if that were its only reaction. A product can fall back until its by-product leaves, or until a further step uses it up, which is assumed to take a second. Only the time that a site spends unreacted is counted, so a rate can exceed that step's. A layer's group that leaves as a molecule counts as lost only once it's in the gas. An H atom that splits off an arriving molecule on a metal is assumed not to return. The rate includes the wait for a molecule, so it can't exceed the collisions, and methods that all reach that limit may still differ on the barrier. Tunnelling, other conformers and a weakly bound molecule's free gliding are left out, so the spread isn't the whole error. These are single steps on an ideal face, and not rates of growth.", "celsius": [150, 250, 350], "pressures_Pa": {"precursor": 10, "inhibitor": 100, "co-reactant": 100}}, "surfaces": {"Cu(111)": {"is": "bare Cu(111)", "work_function_eV": {"r²SCAN+rVV10": 4.93}}, "Ta₂O₅": {"is": "amorphous Ta₂O₅ with 4.7 OH per nm²", "note": "This is one patch of 1.3 nm² of one glass, whose sites differ from each other and from other patches'.", "slab's_band_edges_from_the_vacuum_eV": {"r²SCAN+rVV10": {"highest_filled": -6.63, "lowest_empty": -2.87}, "HSE06-D3(BJ)": {"highest_filled": -7.41, "lowest_empty": -2.54}}}}, "precursor_on_the_clean_surfaces": {"Cu(111)": {"cell": "0.88 nm², 64 atoms before the gas, 4×4 k-points and 510 eV", "whole_molecule": {"held_by": "4 bonds between its Hf and the face's Cu and 3 bonds between its Cl and the face's Cu", "shortest_distances_Å": {"its Hf to the face's Cu": 2.51, "its Cl to the face's Cu": 2.43}, "its_most_stretched_bond": "Hf–Cl, by 8%", "bader_charge_of_the_bound_molecule_e": -0.3, "binding_energy_eV": {"r²SCAN+rVV10": -1.24, "rev-vdW-DF2": -0.72, "optB88-vdW": -0.78, "spread": "0.52 eV (42%)"}, "vibrations": "calculated", "desorption": {"log10_prefactor_per_second_at_250_C": 16.5, "log10_rate_constant_per_second": {"r²SCAN+rVV10": [3.0, 5.6, 7.4], "rev-vdW-DF2": [9.2, 10.6, 11.6], "optB88-vdW": [8.5, 10.1, 11.1], "spread": [6.2, 5.0, 4.2]}}}, "fastest_reaction_by_r²SCAN+rVV10_at_250_C": {"equation": "HfCl₄ → HfCl₃* + Cl*", "doubts": ["Some of these results are doubtful; see the notes after them."], "sort": "scission of its Hf–Cl bond", "lengths_at_its_top_Å": {"Hf–Cl, parting": 2.95}, "bader_charge_of_the_gas's_atoms_at_its_end_e": -0.21, "reaction_energy_eV": {"r²SCAN+rVV10": -1.19, "rev-vdW-DF2": -0.71, "optB88-vdW": -0.77, "spread": "0.48 eV (40%)"}, "vibrations": "calculated", "log10_prefactor_per_second_at_250_C": 12.8, "notes_on_the_results": {"doubts": ["By r²SCAN+rVV10 at 250 °C its product mostly falls back, so its rate rests on the assumed further step, and would be higher if that is quicker, as when its parts move apart on the metal or one of them desorbs."]}}}, "Ta₂O₅": {"whole_molecule": {"held_by": "2 bonds between its Hf and the face's O, 1 bond between its Cl and the face's Ta and 2 hydrogen bonds between its Cl and the face's H", "shortest_distances_Å": {"its Hf to the face's O": 2.13, "its Cl to the face's Ta": 2.62, "its Cl to the face's H": 2.24}, "its_most_stretched_bond": "Hf–Cl, by 11%", "bader_charge_of_the_bound_molecule_e": -0.06, "binding_energy_eV": {"r²SCAN+rVV10": -2.21, "rev-vdW-DF2": -1.84, "optB88-vdW": -2.1, "HSE06-D3(BJ)": -2.33, "ωB97M-V": -2.36, "spread": "0.52 eV (24%)"}, "vibrations": "calculated", "desorption": {"log10_prefactor_per_second_at_250_C": 17.9, "log10_rate_constant_per_second": {"r²SCAN+rVV10": [-7.1, -2.3, 0.9], "rev-vdW-DF2": [-2.7, 1.3, 3.9], "optB88-vdW": [-5.7, -1.2, 1.9], "HSE06-D3(BJ)": [-8.6, -3.5, -0.1], "ωB97M-V": [-8.9, -3.8, -0.3], "spread": [6.2, 5.1, 4.2]}}}, "fastest_reaction_by_r²SCAN+rVV10_at_250_C": {"equation": "O–H* + HfCl₄ → O–HfCl₃* + HCl", "sort": "exchange of its Cl with the face's O–H", "lengths_at_its_top_Å": {"O–H, parting": 1.37, "H–Cl, forming": 1.44, "Hf–O, forming": 2.04}, "reaction_energy_with_the_by_product_in_the_gas_eV": {"r²SCAN+rVV10": -1.47, "rev-vdW-DF2": -1.23, "optB88-vdW": -1.43, "HSE06-D3(BJ)": -1.6, "ωB97M-V": -1.63, "spread": "0.40 eV (27%)"}, "desorption_barrier_of_the_by_product_eV": {"r²SCAN+rVV10": 0.3, "rev-vdW-DF2": 0.3, "optB88-vdW": 0.33, "HSE06-D3(BJ)": 0.43, "ωB97M-V": 0.23, "spread": "0.20 eV (67%)"}, "vibrations": "calculated and estimated", "log10_prefactor_per_second_at_250_C": 13.5, "notes_on_the_results": {"doubts": ["A path with a saddle 0.28 eV lower was passed over, for its poorer product or its other stages."]}}, "other_reactions": [{"equation": "HfCl₄ → HfCl₃* + Cl*", "doubts": ["Some of these results are doubtful; see the notes after them."], "r²SCAN+rVV10": {"reaction_energy_eV": -2.2}, "notes_on_the_results": {"doubts": ["At 250 °C its product mostly falls back.", "Its top has no imaginary vibration among the atoms that were moved, so it's very flat, or needs more of the face to move."]}}]}}, "inhibitor_on_the_clean_surfaces": {"Cu(111)": {"cell": "0.88 nm², 64 atoms before the gas, 4×4 k-points and 510 eV", "whole_molecule": {"held_by": "1 bond between its N and the face's Cu", "shortest_distances_Å": {"its N to the face's Cu": 2.07}, "bader_charge_of_the_bound_molecule_e": 0.04, "binding_energy_eV": {"r²SCAN+rVV10": -0.98, "rev-vdW-DF2": -0.78, "optB88-vdW": -0.84, "spread": "0.20 eV (20%)"}, "vibrations": "calculated", "desorption": {"log10_prefactor_per_second_at_250_C": 16.4, "log10_rate_constant_per_second": {"r²SCAN+rVV10": [6.1, 8.1, 9.4], "rev-vdW-DF2": [8.5, 10.0, 11.0], "optB88-vdW": [7.7, 9.4, 10.5], "spread": [2.4, 1.9, 1.6]}}}, "fastest_reaction_by_r²SCAN+rVV10_at_250_C": {"equation": "pyridine → C₅H₄N* + H*, by C–H scission", "doubts": ["Some of these results are doubtful; see the notes after them."], "sort": "scission of one of its C–H bonds", "lengths_at_its_top_Å": {"C–H, parting": 1.57}, "bader_charge_of_the_gas's_atoms_at_its_end_e": -0.69, "reaction_energy_eV": {"r²SCAN+rVV10": -0.76, "rev-vdW-DF2": -0.35, "optB88-vdW": -0.32, "spread": "0.44 eV (58%)"}, "vibrations": "calculated", "log10_prefactor_per_second_at_250_C": 12.6, "notes_on_the_results": {"doubts": ["By r²SCAN+rVV10 at 250 °C its H could return within a second, so its rate holds only if that H is carried off."]}}}, "Ta₂O₅": {"whole_molecule": {"held_by": "1 bond between its N and the face's Ta", "shortest_distances_Å": {"its N to the face's Ta": 2.38}, "bader_charge_of_the_bound_molecule_e": 0.11, "binding_energy_eV": {"r²SCAN+rVV10": -1.45, "rev-vdW-DF2": -1.31, "optB88-vdW": -1.52, "HSE06-D3(BJ)": -1.55, "ωB97M-V": -1.52, "spread": "0.24 eV (17%)"}, "vibrations": "calculated", "desorption": {"log10_prefactor_per_second_at_250_C": 17.0, "log10_rate_constant_per_second": {"r²SCAN+rVV10": [1.3, 4.4, 6.4], "rev-vdW-DF2": [2.9, 5.6, 7.5], "optB88-vdW": [0.5, 3.7, 5.8], "HSE06-D3(BJ)": [0.1, 3.4, 5.5], "ωB97M-V": [0.5, 3.7, 5.8], "spread": [2.8, 2.2, 2.0]}}}, "fastest_reaction_by_r²SCAN+rVV10_at_250_C": {"equation": "pyridine → C₅H₅N(H)*, with what it took from the face in brackets", "doubts": ["Some of these results are doubtful; see the notes after them."], "sort": "a reaction in which the face's O–H bond parts", "lengths_at_its_top_Å": {"O–H, parting": 1.06, "N–H, forming": 1.49}, "bader_charge_of_the_gas's_atoms_at_its_end_e": 0.27, "reaction_energy_eV": {"r²SCAN+rVV10": -1.2, "rev-vdW-DF2": -1.16, "optB88-vdW": -1.3, "HSE06-D3(BJ)": -1.3, "ωB97M-V": -1.12, "spread": "0.18 eV (15%)"}, "vibrations": "calculated and estimated", "log10_prefactor_per_second_at_250_C": 12.4, "notes_on_the_results": {"doubts": ["A constrained structure stands in for its transition state, so its rate is rough. By r²SCAN+rVV10 at 250 °C its product mostly falls back, so its rate rests on the assumed further step, and would be higher if that is quicker."]}}}}, "inhibitor_layers": {"Cu(111)": {"form": "a layer of C₅H₄N from pyridine, held by N–Cu and C–Cu bonds (pyridine → C₅H₄N* + ½ H₂)", "molecules_in_the_cell": 7, "molecules_per_nm2": 4.7, "height_Å": 5.3, "bonds_to_the_face": {"C–Cu": {"for_each_molecule": 1.7, "mean_Å": 2.06}, "N–Cu": {"for_each_molecule": 1.0, "mean_Å": 2.0}}, "share_of_the_face_hidden_from_above": 0.95, "widest_opening_from_above_Å": 1.0, "widest_opening_with_one_missing_Å": 2.7, "energy_of_adding_the_first_eV": {"r²SCAN+rVV10": -0.44, "rev-vdW-DF2": -0.2, "optB88-vdW": -0.22, "spread": "0.24 eV (55%)"}, "loss_by_H₂O": {"equation": "C₅H₄N* + H₂O → pyridine + OH*", "doubts": ["Some of these results are doubtful; see the notes after them."], "reaction_energy_with_the_by_product_in_the_gas_eV": {"r²SCAN+rVV10": 0.17, "rev-vdW-DF2": 0.15, "optB88-vdW": 0.19, "spread": "0.04 eV (24%)"}, "vibrations": "calculated", "log10_rate_per_molecule_per_second": {"r²SCAN+rVV10": [-5.6, -4.2, -3.2], "rev-vdW-DF2": [-6.6, -5.0, -3.9], "optB88-vdW": [-5.8, -4.3, -3.3], "spread": [1.0, 0.8, 0.7]}, "notes_on_the_results": {"doubts": ["A stretch of its way has no located saddle, and a higher one may lie there."]}}, "notes_on_the_results": {"doubts": ["At 200 °C, with the inhibitor at 100 Pa and what it gives off at 0.1 Pa, this layer's free energy is about 0.8 eV a cell above that of a layer of 2 molecules, by r²SCAN+rVV10 and a lone molecule's thermal terms. So it would fill only with more of the inhibitor, or less of that gas."]}}, "Ta₂O₅": {"form": "a layer of whole pyridine molecules (pyridine → pyridine*)", "doubts": ["Some of these results are doubtful; see the notes after them."], "molecules_in_the_cell": 2, "molecules_per_nm2": 1.6, "height_Å": 2.5, "bonds_to_the_face": {"N–Ta": {"for_each_molecule": 1.0, "mean_Å": 2.4}}, "share_of_the_face_hidden_from_above": 0.41, "widest_opening_from_above_Å": 5.4, "widest_opening_with_one_missing_Å": 9.5, "face's_protons_left_in_the_cell": {"O–H": 6}, "energy_of_adding_the_first_eV": {"r²SCAN+rVV10": -1.49, "rev-vdW-DF2": -1.39, "optB88-vdW": -1.6, "HSE06-D3(BJ)": -1.55, "ωB97M-V": -1.54, "spread": "0.21 eV (14%)"}, "notes_on_the_results": {"doubts": ["The layer that we call full hides 41% of the face, not counting the face's own groups, and has an opening 5.4 Å wide. One more molecule can be added, and only our criterion on its energy stops the layer there."]}}}, "precursor_on_a_full_layer": {"Cu(111)": {"note": "These take the layer as given, though r²SCAN+rVV10 doesn't show it to stay at 350 °C.", "cell": "1.48 nm², with 178 atoms in the slab and its layer, 2×2 k-points and a cutoff of 510 eV", "not_searched": ["The products of an attack at the N that anchors the inhibitor, with a ligand going to the face's Cu didn't keep their bonds as DFT relaxed them."], "whole_molecule": {"held_by": "no bond or hydrogen bond, going by distances", "shortest_distances_Å": {"its Hf to an inhibitor's H": 3.07}, "height_of_its_Hf_above_the_undisturbed_layer's_highest_heavy_atom_Å": 3.6, "bader_charge_of_the_bound_molecule_e": -0.15, "binding_energy_eV": {"r²SCAN+rVV10": -0.38, "rev-vdW-DF2": -0.34, "optB88-vdW": -0.5, "spread": "0.16 eV (42%)"}, "vibrations": "estimated", "desorption": {"log10_rate_constant_per_second": {"r²SCAN+rVV10": ["at once", "at once", "at once"], "rev-vdW-DF2": ["at once", "at once", "at once"], "optB88-vdW": [11.9, 12.8, "at once"]}}}, "fastest_reaction_by_r²SCAN+rVV10_at_250_C": {"equation": "HfCl₄ → HfCl₃* + Cl*", "doubts": ["Some of these results are doubtful; see the notes after them."], "sort": "scission of its Hf–Cl bond", "lengths_at_its_top_Å": {"Hf–Cl, parting": 3.4}, "reaction_energy_eV": {"r²SCAN+rVV10": 0.29, "rev-vdW-DF2": 0.66, "optB88-vdW": 0.53, "spread": "0.37 eV (128%)"}, "vibrations": "from the clean face and estimated", "log10_prefactor_per_second_at_250_C": 12.7, "notes_on_the_results": {"doubts": ["By r²SCAN+rVV10 at 250 °C its product mostly falls back, so its rate rests on the assumed further step, and would be higher if that is quicker.", "The search moved inhibitors by up to 2.0 Å across the face, and the energies include that. No barrier to those moves was calculated, so the layer may block more than this shows."]}}}, "Ta₂O₅": "It wasn't calculated, since this layer isn't shown to stay at any of these temperatures, by any of the methods."}, "precursor_on_a_layer_with_one_molecule_missing": {"Cu(111)": {"note": "These take the layer as given, though r²SCAN+rVV10 doesn't show it to stay at 350 °C.", "cell": "1.48 nm², with 168 atoms in the slab and its layer, 2×2 k-points and a cutoff of 510 eV", "doubts": ["Some of these results are doubtful; see the notes after them."], "whole_molecule": {"held_by": "bonding of its Hf to an inhibitor's C", "shortest_distances_Å": {"its Hf to an inhibitor's C": 2.66}, "height_of_its_Hf_above_the_undisturbed_layer's_highest_heavy_atom_Å": 1.2, "bader_charge_of_the_bound_molecule_e": -0.14, "binding_energy_eV": {"r²SCAN+rVV10": -0.73, "rev-vdW-DF2": -0.6, "optB88-vdW": -0.83, "spread": "0.23 eV (32%)"}, "vibrations": "estimated", "desorption": {"log10_prefactor_per_second_at_250_C": 16.8, "log10_rate_constant_per_second": {"r²SCAN+rVV10": [8.9, 10.4, 11.5], "rev-vdW-DF2": [10.4, 11.6, 12.4], "optB88-vdW": [7.7, 9.4, 10.6], "spread": [2.7, 2.2, 1.8]}}}, "notes_on_the_results": {"doubts": ["The whole precursor also has a lower state between the inhibitors. In r²SCAN+rVV10 it lies at -1.30 eV from the gas, and a held structure on that way in at -0.63. The rates don't wait in it, and so may be too high where it's cool."]}}, "Ta₂O₅": "It wasn't calculated, since this layer isn't shown to stay at any of these temperatures, by any of the methods."}, "comparison": {"about": "These are calculated steps on ideal slabs, and no forecast of whether or where a film grows, even where the methods agree. A rule that we built on such steps called 22 of 50 published cases of selective deposition rightly (44%), where always saying “no selectivity” gets 25. What follows comes from the same states as the rates above. The precursor's uptake is how often an empty site gains it for at least a second. Where the bound molecule stays that long, every collision is assumed to count, less any that a calculated saddle before that state turns back. Otherwise it's the collisions times the chance of its likeliest reaction that leaves its central atom there. It has a range where a product can fall back or carry that atom off, or where the whole molecule, if it ignored its neighbours, would fill most sites but leaves within a second, as the further step that uses that state up takes a second or no time. Where r²SCAN+rVV10 has a by-product leave within that second, its calculated exit is the further step, and gives no range. By our own criterion the inhibitor stays where a lone molecule takes the layer's form within 100 s at 100 Pa, and then can't return to the gas within a second. A form that loses an H to a metal, or an acidic one to a bare metallic nitride's N or a metal's adsorbed O (whose hop to the metal is assumed), stays instead unless it's over 0.2 eV uphill in free energy, with that H adsorbed or gone as H₂ at 0.1 Pa, and always where we lack the H's energy. The layer is then taken to be complete, unless heat removes one of its molecules, or takes one over the top of a scission on a metal (other than a β hydrogen's), within a second, which may only thin it, and the precursor then has no rate. Nor has it where a form that wouldn't last crosses such a top, or loses one of two fragments other than H, sooner than it returns to the gas. Otherwise, where no form stays the surface is taken to be clean, though a few molecules may still break there, and where only another form does, whose layer wasn't calculated, the precursor has no rate. A layer is full by our own cut-off on what a further molecule gains, and a missing molecule's site is as it was before the inhibitor came. Further bonds, cross-links and reactions of a molecule's leftover ligands are left out, and only a few sorts of loss were searched. A form that has given off a by-product is assumed not to return, though on a hydroxylated oxide it might, by taking a neighbouring OH's proton.", "the_inhibitor's_fate": {"Cu(111)": {"note": "These leave out its decomposition, which has no calculated rate.", "r²SCAN+rVV10": ["stays but may not fill its layer", "stays only if its by-product can't return", "doesn't stay"], "rev-vdW-DF2": ["doesn't stay", "doesn't stay", "doesn't stay"], "optB88-vdW": ["doesn't stay", "doesn't stay", "doesn't stay"]}, "Ta₂O₅": {"r²SCAN+rVV10": ["doesn't stay", "doesn't stay", "doesn't stay"], "rev-vdW-DF2": ["doesn't stay", "doesn't stay", "doesn't stay"], "optB88-vdW": ["doesn't stay", "doesn't stay", "doesn't stay"], "HSE06-D3(BJ)": ["doesn't stay", "doesn't stay", "doesn't stay"], "ωB97M-V": ["doesn't stay", "doesn't stay", "doesn't stay"]}}, "log10_of_the_precursor's_uptake_on_Cu(111)_over_that_on_Ta₂O₅": {"without the inhibitor": {"r²SCAN+rVV10": ["-3.0 to 0.0", "-5.5 to 0.0", "-7.2 to 0.0"], "rev-vdW-DF2": ["-8.8 to 0.0", "-10.2 to 0.0", "-11.1 to -0.1"], "optB88-vdW": ["-8.1 to 0.0", "-9.6 to 0.0", "-10.6 to 0.0"], "spread": [5.8, 4.7, 3.9]}}, "at_250_C": {"the inhibitor": "By r²SCAN+rVV10, on Cu(111) the inhibitor stays only if its by-product can't return, and on Ta₂O₅ it doesn't stay. On Cu(111) the layer's form lasts only if the H that it loses is carried off. On Cu(111) the full layer's free energy is about 1.2 eV a cell above that of the clean face, with its by-product at 0.1 Pa, so it may not fill. On Cu(111) no rate is given for the layer's loss by heat. By rev-vdW-DF2 and optB88-vdW, on Cu(111) it doesn't stay.", "without the inhibitor": "By r²SCAN+rVV10, on Cu(111) the precursor is taken up by reacting (HfCl₄ → HfCl₃* + Cl*), at about 10^-1 s⁻¹, or at about 10^4 s⁻¹ if that product, which can fall back, is used up at once. On Ta₂O₅ the precursor binds by 2.2 eV and stays, and is assumed to be taken up at every collision, which is an upper limit, as any barrier on its way in is left out. Its calculated uptake is left undecided between the two by all 3 methods."}}}